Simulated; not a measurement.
{"formula": "BaCo4InO7", "space_group": "P1", "property": "surface energy and band edges", "of": {"face": "(0 1 0)", "terminations": ["half a plane of O, with 2 O at 0.20 Å and BaCoInO at 0.95 Å beneath it as cut", "half a plane of O, with BaCoInO at 0.86 Å beneath it as cut"]}, "method": {"name": "r²SCAN+U (U = 2.3 eV on Co) on a slab", "program": "dft"}, "notes": ["The cut leaves half of one plane on each side, and a face that ends in a whole plane can have very different values.", "The cut breaks 11.1 Ba–O (2.74 to 3.34 Å), 6.3 Co–O (1.89 to 1.96 Å) and 4.8 In–O (2.15 to 2.21 Å) bonds per nm², besides 1.6 Ba–O (3.49 Å) contacts, for the two new faces together.", "The slab's two sides differ, so its energy and stress are their means, and any pair of numbers is in the order of the terminations.", "In the slab, the orbitals that have a U started from the crystal's own filling. The free atoms were slightly shaken. The outer ions' other fillings weren't searched, and one may lie lower.", "The slab is bare and stoichiometric. A learned potential (PET-OMat) chose its cut and starting positions, from which r²SCAN+U relaxed it, with its middle held.", "The remaining notes are on the crystal's structure and ground state.", "In our tests on oxides, the gap in r²SCAN with a U missed measured ones by 0.5 eV on average, and was about as often too wide as too narrow.", "r²SCAN+U can choose the wrong magnetic order, or give one to a crystal that really has none.", "With a U, an order of the d orbitals can distort a crystal far more than it really does."], "caution": "Some of these results are doubtful; see the notes after them.", "values": {"mean_surface_energy_J_per_m2": null, "ionisation_energy_eV": null, "electron_affinity_eV": null}, "structure": {"cell": {"a": 6.215, "b": 6.236, "c": 10.156, "alpha": 90.29, "beta": 90.16, "gamma": 119.88}, "sites": [["Ba", "1a", 0, 0, 0], ["Ba", "1a", 0.3281, 0.6735, 0.5052], ["Co", "1a", 0.0117, 0.498, 0.8145], ["Co", "1a", 0.3216, 0.1593, 0.3152], ["Co", "1a", 0.4831, 0.9994, 0.8149], ["Co", "1a", 0.5051, 0.5236, 0.8196], ["Co", "1a", 0.6574, 0.3375, 0.5647], ["Co", "1a", 0.6698, 0.3347, 0.0654], ["Co", "1a", 0.8175, 0.6835, 0.3151], ["Co", "1a", 0.8534, 0.1817, 0.3157], ["In", "1a", 0.3238, 0.6789, 0.1246], ["In", "1a", 0.9985, 0.9971, 0.6232], ["O", "1a", 0.0056, 0.4437, 0.0039], ["O", "1a", 0.1391, 0.8365, 0.2319], ["O", "1a", 0.154, 0.8232, 0.7419], ["O", "1a", 0.1833, 0.3711, 0.2665], ["O", "1a", 0.1983, 0.3478, 0.7405], ["O", "1a", 0.3219, 0.1103, 0.5026], ["O", "1a", 0.4469, 0.0005, 0.0033], ["O", "1a", 0.541, 0.5504, 0.0022], ["O", "1a", 0.6609, 0.8676, 0.2483], ["O", "1a", 0.664, 0.3473, 0.7592], ["O", "1a", 0.6709, 0.3354, 0.2595], ["O", "1a", 0.6879, 0.8545, 0.7612], ["O", "1a", 0.7731, 0.6719, 0.5034], ["O", "1a", 0.8685, 0.2032, 0.5024]], "relaxed_in": "r²SCAN+U (U = 2.3 eV on Co)", "starting_structure": "a calculated one from the Materials Project", "slab": {"atoms": 52, "thickness_A": 10.8, "surface_cell": {"a": 6.22, "b": 10.16, "gamma": 89.8}}}, "ground_state": {"method": "r²SCAN+U", "program": "dft", "energy_above_hull_meV_per_atom": 17, "magnetic_order": "ferrimagnetic"}, "notes_on_the_results": {"notes": ["Those differ slightly, which adds to the error of any difference between the runs, and can by itself fail a check.", "The slab, or the cell that it's set against, may not have kept the crystal's state of spins and orbitals. So its figures are unreliable, and none is given as a value.", "The remaining notes are on the crystal's structure and ground state.", "The crystal's relaxation moved far from the starting structure.", "The crystal's relaxation began in space group P6_3mc with 26 atoms in the primitive cell, and didn't keep that symmetry.", "Its opposed Co moments are equal, as in an antiferromagnet, and it counts as ferrimagnetic only because no symmetry relates their sites."], "on_the_method": {"known_error": "None applies, since it gives no value."}}, "run_times": {"this_property": ["The learned potential PET-OMat, first guess at the structure, which DFT may not use (26 atoms): 16 s on 4 vCPUs (AMD EPYC).", "The learned potential PET-OMat, screening and relaxations of candidate slabs, 4 runs: from 87 s (at most 96 atoms, 1 face) to 8.5 min (at most 96 atoms, 12 faces) on 16 vCPUs, summing to 16 min.", "r²SCAN+U single point, with its SCF unconverged, 9 runs (78 atoms, spin-polarised, cell with vacuum): from 59 min (15 k-points) to 3.2 h (25 k-points) on 16 vCPUs (AMD EPYC), summing to 19 h.", "r²SCAN+U single point, out of memory, 5 runs (78 atoms, spin-polarised, cell with vacuum): from 6 s (15 k-points) to 14 s (25 k-points) on 32 vCPUs (AMD EPYC), summing to 45 s.", "r²SCAN+U single point (78 atoms, 25 k-points, spin-polarised, cell with vacuum): 3.3 h on 16 vCPUs (AMD EPYC).", "r²SCAN+U single point, 11 runs (spin-polarised): from 39 s (52 atoms, 6 k-points, cell with vacuum) to 71 min (78 atoms, 54 k-points, cell with vacuum) on 16 vCPUs (AMD EPYC), summing to 2.1 h.", "r²SCAN+U single point, 2 runs (78 atoms, spin-polarised, cell with vacuum): 22 min (54 k-points) and 56 min (81 k-points) on 32 vCPUs.", "r²SCAN+U relaxation in a fixed cell, 3 runs (spin-polarised): from 2.8 min (26 atoms, 105 k-points, 7 steps) to 12 min (52 atoms, 12 k-points, cell with vacuum, 9 steps) on 16 vCPUs (AMD EPYC), summing to 24 min.", "r²SCAN+U single point with band energies, 3 runs (spin-polarised): from 15 s (26 atoms, 24 k-points, bands at 1 k-point) to 3.9 min (78 atoms, 15 k-points, bands at 17 k-points, cell with vacuum) on 16 vCPUs (AMD EPYC), summing to 4.8 min.", "HSE06 single point with band energies (26 atoms, 24 k-points, bands at 4 k-points, spin-polarised): 2.5 min on 16 vCPUs (AMD EPYC).", "HSE06 single point, with its SCF unconverged (52 atoms, 6 k-points, spin-polarised, cell with vacuum): 12 min on 16 vCPUs (AMD EPYC).", "HSE06 single point, unfinished (52 atoms, 6 k-points, spin-polarised, cell with vacuum): 20 h on 16 vCPUs (AMD EPYC).", "r²SCAN+U relaxation in a fixed cell, with its SCF unconverged (52 atoms, 12 k-points, spin-polarised, cell with vacuum): 22 min on 16 vCPUs (AMD EPYC).", "r²SCAN+U relaxation in a fixed cell (52 atoms, 12 k-points, spin-polarised, cell with vacuum, 8 steps): 88 min on 32 vCPUs (AMD EPYC).", "Together these used 813 vCPU-hours.", "These runs were for 7 cuts of its faces together."]}}